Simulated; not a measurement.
{"formula": "Y2Pt4InAl3", "space_group": "P-4m2", "property": "optical response and colour of a metal", "method": {"name": "r²SCAN", "program": "dft", "known_error": "In our tests on 21 metals, its reflectance near 633 nm missed the measured one by 4 percentage points in the median, but by 19 to 28 in copper, TiN and AuAl₂, and in an earlier test by 38 in VN."}, "notes": ["The spectrum is that of independent particles, without local fields or spin–orbit coupling. The free electrons' damping isn't calculated, but taken as 0.1 eV. The transitions between bands are smeared by 0.1 eV, and their lifetimes, which would smooth peaks and dips, are left out.", "A reflectance is a flat surface's at normal incidence, and the colour is that of its mirror reflection in daylight. They and ε are means over polarisations. The film is free-standing and has that mean ε, and the sunlight is AM1.5G. The sphere is far smaller than the wavelength, and a value for a range is a mean over photon energy. The dip is the lowest clear local minimum from 390 to 750 nm, and its place is only rough.", "The lowest plasmon is taken as the first energy at which ε₁ rises through zero with an ε₂ under 2, or under 5 if that zero is sharp. The strongest peak of energy loss can lie far higher. Over 8 eV ε₁ often grazes zero, so the plasmon can be many eV wide, and another zero could have counted. Its energy hasn't been tested against measurement."], "structure": {"cell": {"a": 4.152, "c": 10.978}, "sites": [["Y", "2g", 0, 0.5, 0.2483], ["Pt", "1a", 0, 0, 0], ["Pt", "1b", 0.5, 0.5, 0], ["Pt", "2g", 0, 0.5, 0.6533], ["In", "1c", 0.5, 0.5, 0.5], ["Al", "1d", 0, 0, 0.5], ["Al", "2g", 0, 0.5, 0.8736]], "relaxed_in": "r²SCAN", "starting_structure": "a calculated one from the Alexandria database"}, "values": {"unscreened_plasma_energy_of_free_electrons_eV": 4.22, "least_unscreened_plasma_energy_over_polarisations_eV": 2.56, "polarisation_of_plasmon_and_onset": "across c", "lowest_plasmon_eV": 13.9, "interband_onset_eV": null, "reflectance_percent": {"450 nm": 34, "550 nm": 58, "633 nm": 61, "650 nm": 62}, "permittivity_at_633_nm": {"ε1": -7.3, "ε2": 13}, "dip_in_reflectance": {"wavelength_nm": 440, "reflectance_percent": 33}, "interband_ε2": {"0.5 eV": 93, "0.75 eV": 71, "1 eV": 40, "1.25 eV": 28, "1.5 eV": 20, "2 eV": 13, "3 eV": 8.2, "5 eV": 7.8}, "plasmonic_quality_−ε1/ε2_at_633_nm": 0.55, "colour_CIELAB": {"L*": 80, "a*": -4, "b*": 22, "C*": 22}, "sunlight_absorbed_by_an_opaque_piece_percent": 37, "daylight_through_a_10_nm_film_percent": 39, "width_of_hyperbolic_range_eV": 0.0, "absorption_of_a_small_sphere_in_water_um2_per_um3": {"400 to 700 nm": 25, "700 to 1350 nm": 5.1}, "mean_interband_ε2_from_800_to_2500_nm": 48}, "ground_state": {"method": "r²SCAN", "program": "dft", "energy_above_hull_meV_per_atom": 68, "magnetic_order": "none"}, "notes_on_the_results": {"notes": ["The free electrons' plasma energy is 4.22 eV (4.8 across c and 2.6 along c). The plasmon is given for light polarised across c, where the crystal conducts best. That polarisation's ε₁ first rises through zero at 2.72 eV, but with an ε₂ of 8.4 that is too damped to count as a plasmon. The lowest zero that is sharp, or has little loss, is the plasmon at 13.90 eV.", "Up to 8 eV, the mean ε₂ of the transitions between bands has a local peak of 12 at 4.4 eV. For light polarised across c, the ε₂ of the transitions between bands is already over 1 at 0.3 eV, the lowest energy that is looked at, so no onset is given. A clear window, in which it stays under 1 just above the plasmon, is looked for only where the plasmon lies under 5 eV.", "At 633 nm, by axis, ε is −5.8 + 15i across c and −10 + 10i along c. Depending on the polarisation, it reflects 58% across c and 68% along c, a contrast of 10 points.", "Between 0.5 and 5 eV, a small sphere of it in water absorbs with its most prominent peak at 2.54 eV, where its cross-section for each volume is 39 μm² per μm³ and ε is −2.3 + 4.2i. By 5 eV that cross-section has risen further, to 64. The sphere's plasmon needs ε₁ near −3.5 and a small ε₂.", "From 0.3 eV, the lowest energy that is looked at, to 0.67 eV, ε₁ is negative for one polarisation and positive for another, and that is the widest of several such stretches. But to count as hyperbolic it has to be larger in size than ε₂ in both, and no such range is 0.05 eV wide. Within that stretch it comes nearest at 0.36 eV, where ε is −131 + 125i across c and 83 + 114i along c."]}, "run_times": {"this_property": ["r²SCAN single point with independent-particle optics (10 atoms, 324 k-points, 162-point k-mesh for the optics, 147 bands, k·p interpolation between the k-points): 1.7 min on 4 vCPUs (AMD EPYC)."]}}